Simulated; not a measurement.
{"formula": "Pu2Rh2In", "space_group": "P4/mbm", "property": "plasma frequency and Fermi velocity", "method": {"name": "r²SCAN", "program": "The DFT code and BoltzTraP2 26.3.1", "known_error": "In our tests on 28 metals, its plasma frequencies missed the measured ones by 13% in the median and were mostly too high, most of all in the magnets Fe and FeSn, at 1.7 and 2.6 times the measured."}, "notes": ["BoltzTraP2 interpolated the bands from 425 irreducible k-points. The sums over the Fermi surface are at 300 K, without spin–orbit coupling. The plasma frequency is Drude's, unscreened. All electrons are taken to have one mean free path λ, which isn't calculated. Correlations that make electrons heavier are left out.", "In reality an actinide's 5f bands are much changed by spin–orbit coupling and by correlation, which are left out, so these figures are only a rough guide wherever those bands reach the Fermi level.", "These are the figures of the magnetic order that is given, and can change much with that order.", "The remaining notes are on the crystal's structure and ground state.", "A partly filled 5f shell has several states in r²SCAN, and a calculation can end in one that is up to 0.1 eV per atom above the lowest, with another gap and another ranking of the magnetic orders. In our tests, r²SCAN's volumes for metals with moments on plutonium ran from 6% too small to 10% too large.", "The ground state's moments on plutonium are the spins alone, without the orbital moments that spin–orbit coupling brings. The real moments on plutonium, and their order, may be quite different, and in many such metals they vanish.", "DFT can miss strong correlation in the 5f bands of plutonium, so the real states at the Fermi level may be quite different.", "r²SCAN can give a metal moments that are too large, or that the real one lacks, and can choose the wrong order."], "caution": "The crystal's structure or ground state is in some doubt; see the notes after the results.", "values": {"plasma_frequency_eV": 2.59, "rms_fermi_velocity_1e5_m_per_s": 2.12, "resistivity_times_mean_free_path_1e-16_ohm_m2": 19.9, "lowest_plasma_frequency_eV": 2.41, "highest_plasma_frequency_eV": 2.93, "resistivity_times_mean_free_path_along_best_axis_1e-16_ohm_m2": 15.9, "resistivity_times_mean_free_path_along_worst_axis_1e-16_ohm_m2": 22.8, "spin_polarisation_of_current_percent": -41}, "structure": {"cell": {"a": 7.549, "c": 3.739}, "sites": [["Pu", "4g", 0.1705, 0.6705, 0], ["Rh", "4h", 0.3638, 0.8638, 0.5], ["In", "2b", 0, 0, 0.5]], "relaxed_in": "r²SCAN", "starting_structure": "a calculated one from the Materials Project"}, "ground_state": {"method": "r²SCAN", "program": "dft", "energy_above_hull_meV_per_atom": 0, "magnetic_order": "ferromagnetic", "kind_of_order_is_decided_in_this_method": false}, "notes_on_the_results": {"notes": ["The plasma frequency is 2.41 eV in the ab plane and 2.93 along c, with a root mean square of 2.59.", "The resistivity times λ is 22.8 × 10⁻¹⁶ Ω m² in the ab plane and 15.9 along c, with a harmonic mean of 19.9.", "The mean plasma frequency is 1.41 eV for the majority spin and 2.17 eV for the minority spin, which add in squares. In these sums the two spins have 0.99 and 0.23 states per eV and atom, with root-mean-square velocities of 1.28 and 4.13 × 10⁵ m/s. With one relaxation time, the current's spin polarisation is 41%, in favour of the minority spin.", "The remaining notes are on the crystal's structure and ground state.", "One compound that might be among its lowest competing phases, Pu₅Rh₄ (from the Materials Project, space group Pnma, with 36 atoms in its primitive cell), went uncalculated, so the energy above the hull may be too low.", "The magnetic order is undecided, since an order that lay near or below parallel spins in rougher runs has no final run on this structure.", "Spin–orbit coupling takes the ground state's density of states at the Fermi level from 1.26 to 1.63 per eV per atom. So large a change may come from a sharp peak, and is then unreliable."]}, "run_times": {"this_property": ["r²SCAN single point with band energies, 6 runs (10 atoms, 400 k-points, spin-polarised): from 1.9 min (bands at 72 k-points) to 2.7 min (bands at 320 k-points) on 16 vCPUs (AMD EPYC), summing to 14 min.", "BoltzTraP2, band interpolation and Boltzmann transport, 3 runs (10 atoms): from 5 s (22 bands, 72 irreducible k-points) to 9 s (23 bands, 425 irreducible k-points) on 4 vCPUs, summing to 21 s.", "Together these used 3.9 vCPU-hours."]}}